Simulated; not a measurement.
{"formula": "TlLaCdBr6", "space_group": "P-31c", "property": "electric field gradients and quadrupole couplings", "method": {"name": "r²SCAN+rVV10", "program": "dft", "known_error": "In our tests on 74 crystals, 83 quadrupole couplings of various elements lay typically 10% from the measured ones, and within 25% four times in five, though small ones can be far off."}, "notes": ["The gradients are for atoms at rest. Vzz is the tensor's principal value of largest size. A coupling is the size of eQVzz/h, for the isotope's tabulated quadrupole moment Q (Stone, IAEA, INDC(NDS)-0833, 2021).", "Spin–orbit coupling is left out, which can move the gradients at and beside Tl. In our tests it moved some heavy elements' by next to nothing, and Bi's in Bi₂Se₃ by over half.", "We haven't compared a gradient at Tl with measurement, so the known error doesn't cover it.", "The remaining notes are on the crystal's structure and ground state.", "Without spin–orbit coupling, the gap in r²SCAN+rVV10 of a halide of Tl or Pb is typically about 10% too narrow."], "caution": "Some of these results are doubtful; see the notes after them.", "structure": {"cell": {"a": 7.383, "c": 13.775}, "sites": [["Tl", "2b", 0, 0, 0], ["La", "2c", "1/3", "2/3", 0.25], ["Cd", "2d", "2/3", "1/3", 0.25], ["Br", "12i", 0.0172, 0.3774, 0.6302]], "relaxed_in": "r²SCAN+rVV10", "starting_structure": "a calculated one from the Alexandria database"}, "values": {"sites": {"Tl": {"Vzz_1e21_V_per_m2": 0.48, "asymmetry": 0.0}, "La": {"Vzz_1e21_V_per_m2": 1.72, "asymmetry": 0.0, "isotope": "139La", "quadrupole_coupling_size_MHz": 8.58, "highest_NQR_line_MHz": 1.84}, "Cd": {"Vzz_1e21_V_per_m2": -0.78, "asymmetry": 0.0}, "Br": {"Vzz_1e21_V_per_m2": -11.6, "asymmetry": 1.0, "isotope": "79Br", "quadrupole_coupling_size_MHz": 86.7, "highest_NQR_line_MHz": 50.0}}}, "ground_state": {"method": "r²SCAN+rVV10", "program": "dft", "energy_above_hull_meV_per_atom": 83, "magnetic_order": "none"}, "notes_on_the_results": {"notes": ["By Löwdin's projections, Br's p orbital along the axis of Vzz holds 1.89 electrons, and the two across it 1.79 each on average. These counts move charge from anions to cations, so they compare only between sites with like neighbours, and to about 0.03 electron. In our tests an imbalance of under 0.2 electron followed the gradient poorly.", "Where the asymmetry is near 1, Vzz's sign and axis say little."]}, "run_times": {"this_property": ["r²SCAN+rVV10 single point with electric field gradients (18 atoms, 75 k-points): 15 s on 16 vCPUs (Intel Xeon).", "r²SCAN+rVV10 single point (18 atoms, 75 k-points): 7 s on 16 vCPUs (AMD EPYC).", "Together these used 5.9 vCPU-minutes."]}}